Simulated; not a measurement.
{"formula": "Y6ZnAl", "space_group": "I4/mmm", "property": "a calculation that gave no result", "of": {"calculation": "magnetocrystalline anisotropy", "settings": {"functional": "r2SCAN", "self-consistent": false}}, "method": {"name": "magnetocrystalline anisotropy, for the crystal as relaxed in r²SCAN", "program": "dft"}, "notes": ["The remaining notes are on the crystal's structure and ground state.", "r²SCAN can give a metal moments that are too large, or that the real one lacks, and can choose the wrong order."], "caution": "The crystal's structure or ground state is in some doubt; see the notes after the results.", "structure": {"cell": {"a": 5.118, "c": 17.461}, "sites": [["Y", "4e", 0, 0, 0.2538], ["Y", "8g", 0, 0.5, 0.1022], ["Zn", "2a", 0, 0, 0], ["Al", "2b", 0, 0, 0.5]], "relaxed_in": "r²SCAN", "starting_structure": "a calculated one from the Alexandria database"}, "ground_state": {"method": "r²SCAN", "program": "dft", "energy_above_hull_meV_per_atom": 43, "magnetic_order": "antiferromagnetic"}, "notes_on_the_results": {"notes": ["The anisotropy is not settled, since the spins' response to spin–orbit coupling could not be solved.", "The remaining notes are on the crystal's structure and ground state.", "In its magnetic order, a distortion strains the crystal by up to 0.3%, which is averaged out in the structure that is given."]}, "run_times": {"this_calculation": ["r²SCAN single point with force-theorem magnetic anisotropy, stopped by an error, 2 runs (16 atoms, 90 k-points, spin-polarised): 1.8 to 2.3 min each on 16 vCPUs (AMD EPYC)."]}}